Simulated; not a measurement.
{"formula": "Co4GaSb12", "space_group": "Im-3", "property": "relaxed structure and formation energy", "method": {"name": "r²SCAN", "program": "dft", "known_error": "On compounds other than oxides and halides in our tests, it missed measured formation enthalpies by 0.06 eV per atom and volumes by 1.6% on average. Its competing phases and elements may have used any of our builds. Put on one zero, their energies agreed within 0.13 meV per atom in nine of ten, but about one magnetic run in fifty ended in another state."}, "notes": ["A learned potential took the relaxation's first steps, and DFT finished it. No distortion of lower symmetry was looked for, except any that an order of spins or orbitals brings, so the crystal may be unstable against one.", "The values with spin–orbit coupling rest on a further run, with no atom moved. All the others leave it out.", "The hull is built from a list of measured and predicted phases of these elements, in the same method. Most of those were relaxed by a learned potential and then loosely by DFT, which in a few left the potential's cell as it was.", "In our tests the cohesive energies of 22 transition metals missed by 0.4 eV per atom on average, and a compound carries its elements' errors in proportion.", "The states at the Fermi level are averaged over about 0.1 eV.", "Our list of phases has no other structure of this formula, so none was compared.", "r²SCAN puts the magnetic metals Cr, Fe and Co too low in energy beside many of their compounds, so one that has been made can seem unstable, most of all where that element is among its competing phases. In our tests, the formation energies of CoSb, Co₂P, Zr₂Co, HfCo₂, FeGe, FeSi and Cr₃Si lay about 0.1 to 0.2 eV per atom above measured ones, but those of Pt's alloys with Cr or Fe (CrPt₃, FePt, FePt₃ and Fe₃Pt) lay about as far below."], "structure": {"cell": {"a": 9.103}, "sites": [["Co", "8c", 0.25, 0.25, 0.25], ["Ga", "2a", 0, 0, 0], ["Sb", "24g", 0, 0.1588, 0.3331]], "relaxed_in": "r²SCAN", "before_relaxation": {"source": "a guess, made by putting other elements into a known structure and scaling its cell", "space_group": "Im-3", "cell": {"a": 9.153}, "sites": [["Co", "8c", 0.25, 0.25, 0.25], ["Ga", "2a", 0, 0, 0], ["Sb", "24g", 0, 0.1596, 0.3363]]}}, "values": {"formation_energy_eV_per_atom": -0.075, "energy_above_hull_meV_per_atom": 77, "cohesive_energy_eV_per_atom": 3.15, "band_gap_eV": 0.0, "states_at_fermi_level_per_eV_per_atom": 0.37, "unenhanced_sommerfeld_coefficient_mJ_per_K2_per_mol_of_atoms": 0.87, "density_g_per_cm3": 7.78, "volume_Å3_per_atom": 22.18, "magnetic_order": "none", "formation_energy_with_spin_orbit_eV_per_atom": -0.071, "band_gap_with_spin_orbit_eV": 0.0, "states_at_fermi_level_with_spin_orbit_per_eV_per_atom": 0.37, "dimensions_of_bonding": 3, "is_polar": false, "nearest_neighbours_Å": {"Co–Sb": 2.54, "Ga–Sb": 3.36}, "neighbours": {"Co": "6 Sb at 2.54 Å [octahedron, angles 86 to 94°]", "Ga": "12 Sb at 3.36 Å [distorted icosahedron]", "Sb": "2 Co at 2.54 Å (127° apart), 2 Sb at 2.89 and 3.04 Å and 1 Ga at 3.36 Å"}, "shortest_distances_of_other_pairs_Å": {"Co–Ga": 3.94}, "lowest_mixture_of_other_formulas": [{"formula": "CoSb3", "space_group": "Im-3", "share_of_atoms": 0.882, "formation_energy_eV_per_atom": -0.142, "structure_is_from": "the Materials Project"}, {"formula": "GaSb", "space_group": "F-43m", "share_of_atoms": 0.088, "formation_energy_eV_per_atom": -0.235, "structure_is_from": "the Materials Project"}, {"formula": "CoGa", "space_group": "Pm-3m", "share_of_atoms": 0.029, "formation_energy_eV_per_atom": -0.189, "structure_is_from": "the Materials Project"}], "energy_above_that_mixture_meV_per_atom": 77}, "notes_on_the_results": {"notes": ["The formation energy is relative to ferromagnetic fcc Co (lower in r²SCAN than its usual form), α-Ga and rhombohedral Sb.", "No lower state came from starting with parallel spins."]}, "run_times": {"relaxation_and_ground_state": ["The learned potential PET-OMat, first guess at the structure, which DFT may not use (17 atoms): 8 s on 4 vCPUs (Intel Xeon).", "r²SCAN single point, 4 runs (17 atoms): from 11 s (5×5×5 k-mesh, light settings) to 24 s (5×5×5 k-mesh, spin-polarised, light settings) on 4 vCPUs (Intel Xeon), summing to 73 s.", "r²SCAN relaxation, 2 runs (17 atoms): 7 s (256 k-points, 2 steps) and 11 s (5×5×5 k-mesh, 5 steps) on 16 vCPUs.", "r²SCAN single point with band energies (17 atoms, 5×5×5 k-mesh, bands at 43 k-points): 14 s on 16 vCPUs (Intel Xeon).", "r²SCAN single point with density of states (17 atoms, 4×4×4 k-mesh, 8×8×8 k-mesh for the density of states): 10 s on 16 vCPUs (Intel Xeon).", "r²SCAN+SOC single point with density of states (17 atoms, 4×4×4 k-mesh, 8×8×8 k-mesh for the density of states): 30 s on 16 vCPUs (Intel Xeon).", "Together these used 25 vCPU-minutes."]}}